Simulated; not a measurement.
{"formula": "Zr3Co8Ir", "space_group": "R3m", "property": "a calculation that gave no result", "of": {"calculation": "magnetocrystalline anisotropy", "settings": {"functional": "r2SCAN", "self-consistent": false}}, "method": {"name": "magnetocrystalline anisotropy, for the crystal as relaxed in r²SCAN", "program": "dft"}, "notes": ["The remaining notes are on the crystal's structure and ground state.", "r²SCAN puts the magnetic metals Cr, Fe and Co too low in energy beside many of their compounds, so one that has been made can seem unstable, most of all where that element is among its competing phases.", "r²SCAN can give a metal moments that are too large, or that the real one lacks, and can choose the wrong order."], "structure": {"cell": {"a": 4.859, "c": 23.711}, "sites": [["Zr", "3a", 0, 0, 0], ["Zr", "3a", 0, 0, 0.1312], ["Zr", "3a", 0, 0, 0.5161], ["Co", "3a", 0, 0, 0.3209], ["Co", "3a", 0, 0, 0.8188], ["Co", "9b", 0.167, 0.833, 0.4022], ["Co", "9b", 0.1685, 0.8315, 0.9035], ["Ir", "3a", 0, 0, 0.635]], "relaxed_in": "r²SCAN", "starting_structure": "a calculated one from the Alexandria database"}, "ground_state": {"method": "r²SCAN", "program": "dft", "energy_above_hull_meV_per_atom": 72, "magnetic_order": "ferromagnetic"}, "notes_on_the_results": {"notes": ["The anisotropy is not settled, since the finest k-mesh gives K = −0.57 MJ/m³, but only to within about 0.42. Spin–orbit coupling is added to the collinear state by second variation. In r²SCAN the spin moments within atomic spheres are Zr1 −0.28, Zr2 −0.39, Zr3 −0.35, Co1 1.88, Co2 1.65, Co3 1.64, Co4 1.59, Ir 0.48 μB. The net spin moment gives μ₀M = 0.79 T. The magnetic atoms are taken to be those of Co1, Co2, Co3 and Co4. The finest k-mesh has 6,912 points, with 97 empty bands and a smearing of 0.1 eV."]}, "run_times": {"this_calculation": ["r²SCAN single point with force-theorem magnetic anisotropy, 3 runs (12 atoms, 256 k-points, spin-polarised): from 1.9 min to 14 min (6,912-point k-mesh for the non-self-consistent bands) on 16 vCPUs (Intel Xeon), summing to 21 min.", "pymatgen, Ewald sums of magnetic dipoles: 1 s on 4 vCPUs (AMD EPYC).", "Together these used 5.7 vCPU-hours."]}}